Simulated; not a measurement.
{"formula": "NaGe(CO3)(PO4)", "space_group": "P2_1/m", "property": "orbital make-up of the electronic states", "method": {"name": "r²SCAN, with Löwdin's projections of the states", "program": "our DFT code", "known_error": "In our tests on 61 crystals, our DFT code and VASP agreed within 0.05 eV on a centre and 1 point on a share nine times in ten, but another choice of orbitals often changes a share by 10 to 60% of itself, and typically moves a centre by 0.1 eV, or by 0.3 for an early metal's d and 0.7 for a metal's p."}, "notes": ["Our DFT code projects the states on free atoms' orbitals, made orthogonal by Löwdin's method, and our own script averages over energy, so counts and shares are approximate.", "A shell's centre is the mean energy of the middle 80% of its filled states, over all its element's atoms, and its marks are the means around their 10% and 90% points. Its count includes its share of the bonds, so a formally empty shell has one too.", "What a shell has below the lowest energy that is counted, as in the 2s bands of N, O and F, is left out, so its count can be short.", "Energies are from the valence-band top, and states are counted down to −12 eV, or −17 for Ge 4s. A shell may have gaps between its marks, so its centre is a mean and needn't be a level. Weight in a distant band can pull a mark far out, and the centre too.", "The shares of the highest filled and the lowest empty state are means over any states that are degenerate with them. Those within 0.3 eV can differ, since a flatter band nearby can outweigh that state.", "The remaining notes are on the crystal's structure and ground state.", "The gap in r²SCAN is typically 20 to 30% too narrow, by our tests."], "caution": "Some of these results are doubtful; see the notes after them.", "values": {"filled_shells": {"Ge 4s": {"electrons_per_atom": 0.6, "centre_eV": -9.11, "lower_mark_eV": -10.8, "upper_mark_eV": -4.2}, "Ge 4p": {"electrons_per_atom": 1.0, "centre_eV": -6.17, "lower_mark_eV": -8.5, "upper_mark_eV": -2.5}, "C 2p": {"electrons_per_atom": 1.4, "centre_eV": -5.06, "lower_mark_eV": -6.4, "upper_mark_eV": -3.8}, "P 3p": {"electrons_per_atom": 1.1, "centre_eV": -5.57, "lower_mark_eV": -8.1, "upper_mark_eV": -2.8}, "O 2p": {"electrons_per_atom": 4.9, "centre_eV": -2.9, "lower_mark_eV": -7.2, "upper_mark_eV": -0.4}}, "shares_within_0.3_eV_of_the_valence_band_top_percent": {"O 2p": 97, "Ge 4p": 1, "the rest": 2}, "shares_within_0.3_eV_of_the_conduction_band_bottom_percent": {"Ge 4s": 36, "O 2p": 17, "P 3p": 1, "the rest": 45}, "shares_of_the_highest_filled_state_percent": {"O 2p": 97, "Ge 4p": 1, "the rest": 2}, "shares_of_the_lowest_empty_state_percent": {"Ge 4s": 33, "O 2p": 14, "the rest": 52}}, "structure": {"cell": {"a": 4.893, "b": 6.144, "c": 8.885, "beta": 92.16}, "sites": [["Na", "2e", 0.0586, 0.25, 0.3847], ["Ge", "2e", 0.7597, 0.25, 0.8386], ["C", "2e", 0.6116, 0.25, 0.584], ["P", "2e", 0.2836, 0.25, 0.0662], ["O", "2e", 0.1051, 0.25, 0.9225], ["O", "2e", 0.4547, 0.25, 0.7001], ["O", "2e", 0.5367, 0.25, 0.4504], ["O", "2e", 0.584, 0.25, 0.0197], ["O", "2e", 0.8745, 0.25, 0.6309], ["O", "4f", 0.2266, 0.0561, 0.169]], "relaxed_in": "r²SCAN", "starting_structure": "a calculated one from the Alexandria database"}, "ground_state": {"method": "r²SCAN", "program": "our DFT code", "energy_above_hull_meV_per_atom": 28, "magnetic_order": "none"}, "notes_on_the_results": {"notes": ["The rest of the states lies in shells that aren't named, such as most elements' outer s, or in no orbital, as between the atoms. At the conduction-band bottom it is so large that the named shells are a poor description. Most metals' empty p shells aren't projected on, so their neighbours' counts and shares take in part of that weight.", "The remaining notes are on the crystal's structure and ground state.", "The crystal's relaxation began in space group P2_1 with 22 atoms in the primitive cell, and ended within 0.03 Å of the higher symmetry of space group P2_1/m."]}, "run_times": {"this_property": ["Our DFT code, r²SCAN single point with density of states (22 atoms, 60 k-points, 756-point k-mesh for the density of states): 2.5 min on 16 vCPUs (Intel Xeon)."]}}